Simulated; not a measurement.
{"step": "SiHOH* → SiOH* + H*", "face": "CsCl-type RuSi(110)", "about": "Part of a network of reactions for the thermal atomic layer deposition of RuSi on itself. The slab was cut from the crystal at rev-vdW-DF2's lattice (a = 2.931 Å), and is 6.3 Å thick, with its lowest 50% of atoms held and Ru and Si outermost. In rev-vdW-DF2 it had the lowest surface energy of 8 endings of 5 low-index faces that aren't polar, each in its smallest cell, at chemical potentials midway between those of the film's equilibria with its two neighbouring solids. In rev-vdW-DF2's tests of this slab with Cl, CO and an adatom, a finer k-mesh than the energies' moved an energy of adsorption by up to 0.03 eV (1.5%), a wider cell (where the site was the same) by 0.02 eV (1.1%), and more held layers by 0.04 eV (2.2%), where the percentages are of those energies' mean size. The film is taken to be this form of the crystal, though it may grow in another, or be amorphous.", "method": "Plane-wave PAW DFT in our DFT code. rev-vdW-DF2 made the structures and vibrations, from starts that learned potentials proposed, and r²SCAN+rVV10, optB88-vdW and RPBE are single points on those structures. optB88-vdW is close kin to rev-vdW-DF2, so their agreement shows little, and RPBE has no dispersion, so it binds large fragments too weakly. A star marks what is adsorbed. Each fragment is alone in its cell on a clean face, where a film that grows is crowded and rough. Energies are electronic, with no zero-point energy unless they say so. The slab is Ru32Si32, with its lowest 32 atoms held, in a cell of 0.97 nm² by 22.5 Å, with a dipole correction. Its k-mesh is 2×2 shifted for structures and 3×3 for energies, which are extrapolated from a Gaussian smearing of 0.2 eV. Each energy had a search for lower electronic states. rev-vdW-DF2's also tested for a magnet, and the other methods have spin only where it found one. Wavenumbers are with the slab held still, so by the reduced mass the stretch of a bond to one of its atoms is too low, by up to about half where that atom is much the lighter. Reactants and products are each at their lowest found, and apart, from runs that aren't among those timed here. Atoms count as bonded within 1.22 times the sum of their covalent radii plus 0.1 Å, and hollows of different stacking aren't told apart.", "search": "The learned potential PET-MAD began 18 scans and 40 guesses with the bonds half made, and refined the lowest, which it also tried at 24 other places. Another learned potential climbed from 32 copies of the lowest tops. DFT tried 3 of the lowest paths, and a lower one may exist. Moves between sites and conformers are taken to be faster than the step. One calculator jumped between all these structures, which is the likely cause of any warning on its trajectory's energy.", "known_errors": ["Against 15 barriers of small molecules on Ru, Rh, Ir and NiAl, derived from measurements (three are those of functionals that match molecular beams, one of them RPBE), the mean absolute error was 0.41 eV (46% of the mean size) in rev-vdW-DF2, 0.50 (55%) in r²SCAN+rVV10, 0.35 (39%) in optB88-vdW and 0.16 (18%) in RPBE. On average rev-vdW-DF2 put the 7 from the gas 0.56 eV (77%) too low, the 5 splittings on the surface 0.29 eV (31%) too low and the 3 recombinations 0.28 eV (22%) too high. In rev-vdW-DF2, 29 differences between them of over 0.2 eV (0.87 on average) were 58% off, and 86% had the right sign. So rev-vdW-DF2 missed our pass mark (0.2 eV and 25%, with differences under 50% off and 85% right in sign). RPBE met it. Trends between faces are barely tested. No measured case had a halogen, a precursor or a large ligand, or was on Mo or a silicide.", "A random 162 steps were searched again on PET-MAD alone, about three times as hard and from another seed. In rev-vdW-DF2 its top was over 0.1 eV lower (about 14% of a typical barrier) in 24, and that much higher in 11. Only 10 of the lower ones were converged saddles that lead to the products, and those were at most 0.5 eV lower.", "As a test of the program alone, VASP made r²SCAN+rVV10 single points on the same structures for 1099 steps of smaller fragments without spin. Its barriers differed from our DFT code's by a mean 0.004 eV (0.6% of their mean size), and by at most 0.03."], "outcome": "The top is a saddle that was converged on DFT's forces, with a negative curvature along its mode. DFT relaxations from its two sides gave the structures before and after it. Those could stop at 0.05 eV/Å, so either may be a shelf and no true minimum.", "top_above_the_reactants_eV": {"rev-vdW-DF2": 0.62, "r²SCAN+rVV10": 0.67, "optB88-vdW": 0.59, "RPBE": 0.62, "range": "0.08 eV, 13% of their mean size (0.08 eV without RPBE)"}, "reaction_energy_eV": {"rev-vdW-DF2": -0.07, "r²SCAN+rVV10": -0.02, "optB88-vdW": -0.08, "RPBE": -0.05, "range": "0.06 eV, of values near zero (0.06 eV without RPBE)", "signs": "too near zero to tell"}, "rates": {"about": "By transition-state theory, at kT/h over the highest in free energy of the top and the two sides, with no tunnelling, diffusion or count of equivalent paths. Where two fragments meet, a constant is per site, and is to be multiplied by both coverages. The adsorbate's atoms vibrate harmonically on a rigid slab, with imaginary modes and those under 50 cm⁻¹ raised to that, which understates the entropy of what is loosely bound.", "°C": [200, 300, 400], "forward": {"rev-vdW-DF2_zero_point_change_to_the_top_eV": -0.05, "rev-vdW-DF2_prefactor_over_the_top_at_300_°C_per_s": "7.8e+12", "log10_rate_constant_per_s": {"rev-vdW-DF2": [6.8, 7.9, 8.7], "r²SCAN+rVV10": [6.3, 7.5, 8.3], "optB88-vdW": [7.2, 8.2, 9.0], "RPBE": [6.8, 7.9, 8.7], "range": [0.9, 0.7, 0.7], "range_without_RPBE": [0.9, 0.7, 0.7]}}, "backward": {"rev-vdW-DF2_zero_point_change_to_the_top_eV": -0.03, "rev-vdW-DF2_prefactor_over_the_top_at_300_°C_per_s": "4.1e+12", "log10_rate_constant_per_s": {"rev-vdW-DF2": [5.6, 6.8, 7.7], "r²SCAN+rVV10": [5.6, 6.8, 7.7], "optB88-vdW": [5.8, 7.0, 7.9], "RPBE": [5.8, 7.0, 7.9], "range": [0.2, 0.2, 0.2], "range_without_RPBE": [0.2, 0.2, 0.2]}}}, "in_rev-vdW-DF2": {"apart": {"SiHOH*": "Si to 2 Ru and 1 Si; H to 1 Ru", "H*": "H to 1 Ru", "SiOH*": "Si to 2 Ru and 2 Si"}, "along_the_path": {"before": {"eV_against_the_top_on_the_structures_mesh": -0.57, "parting_Si3–H4_Å": 1.51, "bonded": "Si to 2 Ru and 1 Si"}, "top": {"eV_against_the_top_on_the_structures_mesh": 0.0, "parting_Si3–H4_Å": 2.43, "bonded": "Si to 2 Ru and 2 Si; H to 1 Si"}, "after": {"eV_against_the_top_on_the_structures_mesh": -0.4, "parting_Si3–H4_Å": 3.75, "bonded": "Si to 2 Ru and 2 Si; H to 2 Ru"}}, "at_the_top": {"bonds_to_the_slab_Å": {"Si3–Ru(s)": [2.31, 2.32], "Si3–Si(s)": [2.62, 2.89], "H4–Si(s)": [1.57]}, "own_bonds_Å": {"O1–H2": 0.97, "O1–Si3": 1.64}, "bader_charge_e": -0.02, "bader_charges_e": {"O1": -1.38, "H2": 0.59, "Si3": 1.34, "H4": -0.57}, "work_function_eV": {"clean": 5.14, "with_it": 4.66}, "d_band_centre_of_the_bonded_atoms_when_clean_eV": -1.33, "largest_move_of_a_slab_atom_Å": 0.1, "wavenumbers_cm-1": "258i 75 107 228 259 285 293 354 737 905 1711 3690", "structure_Å": "O1 0.00 0.00 3.35; H2 0.47 0.71 3.82; Si3 0.00 0.03 1.71; H4 -1.98 1.44 1.55; Si(s) -1.64 1.21 0.04; Si(s) 1.88 -1.29 -0.06; Ru(s) 0.98 1.14 -0.08; Ru(s) -0.71 -1.24 -0.08"}}, "run_times": ["a search for a fragment's poses with the learned potential PET-MAD (68 atoms): 164 s on 16 vCPUs (AMD EPYC).", "a search for a step's saddles with the learned potential PET-MAD (68 atoms): 1,227 s on 16 vCPUs (AMD EPYC).", "rev-vdW-DF2 search for a saddle and its ends in our DFT code, with the learned potential PET-MAD choosing the steps, 2 runs (68 atoms): 513 to 608 s each on 16 vCPUs (AMD EPYC).", "rev-vdW-DF2 relaxation of a slab in our DFT code (64 atoms): 22 s on 16 vCPUs (AMD EPYC).", "rev-vdW-DF2 single point on a slab in our DFT code, with a search for lower electronic states, 3 runs (64 to 68 atoms): 13 to 206 s each on 16 vCPUs (AMD EPYC).", "r²SCAN+rVV10 single point on a slab in our DFT code, with a search for lower electronic states, 2 runs (64 to 68 atoms): 57 to 111 s each on 16 vCPUs (AMD EPYC).", "optB88-vdW single point on a slab in our DFT code, with a search for lower electronic states, 2 runs (64 to 68 atoms): 25 to 40 s each on 16 vCPUs (AMD EPYC).", "RPBE single point on a slab in our DFT code, with a search for lower electronic states, 2 runs (64 to 68 atoms): 15 to 33 s each on 16 vCPUs (AMD EPYC).", "searches for saddles and their ends with a learned potential, and not DFT (68 atoms): 28 s on one shared H100.", "rev-vdW-DF2 force constants of an adsorbate by finite differences in our DFT code (68 atoms): 244 s on 16 vCPUs (AMD EPYC)."]}